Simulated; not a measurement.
{"material": "amorphous SiO₂/largely crystalline HfO₂ with an oxide layer of 75% La and 25% Dy", "family": "dipole layers between amorphous silica and largely crystalline hafnia", "design": {"dopant": "La", "codopant": "Dy", "share": 25}, "added_cations_1e14_per_cm2": {"Dy": 1.81, "La": 5.44}, "method": "Learned potentials made this structure. NEP89 quenched the two films, and PET-MAD relaxed them, and then, with every mass set to 25 u, melted the middle of the stack at 5000 K, held it at 3200 K for 4.5 ps, cooled it to 1400 K in 9 ps and then to 100 K, and relaxed it. r²SCAN in our DFT code at 500 eV (PAW, Γ point, dipole correction) then relaxed it for up to 12 steps, towards 0.12 eV/Å. Atoms tagged 0 stayed where the potentials put them, and those tagged 2 moved as one body. The undoped stacks' and crystalline oxides' values were calculated beforehand in our DFT code, with the same PAW files. A threshold shift is the vacuum step of a blank, which is the same stack with a layer of HfO₂, less this stack's. The learned potential is poor for open 4f shells, so it melted Y in place of Dy, and only the DFT relaxation tells the two apart. There Dy is trivalent, with its 4f electrons held in the core, so their levels are left out of the gap.", "check_against_measurements": "This method missed its check: for six elements, differences between mean shifts were 0.32 V off, where 0.25 was allowed and predicting no change gives 0.44. That supports a large change's direction, and not its size. The other quantities are unchecked. Measured with Dy alone, in other stacks: about −0.25 V from a 1 nm cap, of which an unknown share reached the interface (Van Elshocht et al., Journal of Vacuum Science and Technology B 27, 209, 2009).", "limits": "There is no silicon channel, gate metal or fixed charge, and the layer was put at the interface by hand. The potentials have no explicit long-range electrostatics. PET-MAD's energies favour large dipoles more than r²SCAN's do, so it probably exaggerates differences between layers. The slab's free faces can set its gap. The melt's height is fixed by an assumed volume for each oxide, which the added thickness mostly repeats.", "note": "This is one small glass. Its step scatters from glass to glass by 0.6 to 1.2 V, depending on the layer, so only the mean of many is a prediction. A state's shares are as our DFT code divides it among the atoms, and another division would give other shares.", "caution": "Some of these results are doubtful; see the notes after them.", "zero_of_the_shifts": "The blank only adds HfO₂ to HfO₂, which should shift nothing, yet its vacuum step lies 0.26 ± 0.05 V from that of the stack with no layer, for an unknown cause. So the zero of these shifts is unsure by about that much, and those from the blank were mostly more negative than the measured ones.", "threshold_shift_of_all_cells_V": {"mean": -0.62, "standard_error": 0.06, "cells": 127, "mean_from_the_stack_with_no_layer": -0.359}, "r2SCAN": {"vacuum_step_hafnia_less_silica_eV": -0.691, "slab_gap_eV": 3.988, "highest_filled_state_shares": {"O": 0.93, "Si": 0.0, "Hf": 0.07, "La": 0.0, "Dy": 0.01}, "lowest_empty_state_shares": {"O": 0.53, "Si": 0.03, "Hf": 0.16, "La": 0.26, "Dy": 0.01}, "threshold_shift_V": -0.48, "largest_force_left_eV_per_angstrom": 0.115, "dopants": {"Dy": {"effective_coordination_number": 6.37, "oxygen_bond_angstrom": 2.303, "share_of_its_oxygens_on_Si": 0.36, "share_of_its_oxygens_on_Hf": 0.79}, "La": {"effective_coordination_number": 4.79, "oxygen_bond_angstrom": 2.377, "share_of_its_oxygens_on_Si": 0.4, "share_of_its_oxygens_on_Hf": 0.56}}, "Si_O_Si_bridges": 43, "oxygens_on_one_Si": 10, "O_O_bonds": 0}, "structure_from_the_learned_potentials": {"cell_angstrom": [10.5, 10.5, 29.0], "elements": "O O O O O Si Si O O O O O O O Si O O Si O O O Si Si Si Si O O Si O O O Si O Si O O O O O O O Si O O O Si O Si O O Si Si O O Si O Si O O Si Si O O O Si O Si O O Si O Si Hf Hf Hf Hf Hf O O O O Hf O O Hf O Hf Hf Hf O O O O Hf O Hf O O O O O O O O O O O O O O O Hf Hf O Hf O Hf O O O Hf O Hf O O O O Hf O Hf O Hf Hf Hf O O O O O O O O O Hf O O O O La O La La La O O La Dy O Dy O La O O O", "tags": "11101111001111100001111010001011000001101101100001000001001011000110000121212121212221212211122211122221221121121221221211112211111121221221221111111111111111111111", "positions_angstrom": [[2.65, 8.607, 15.599], [2.586, 7.573, 10.312], [1.932, 4.616, 9.959], [6.349, 4.383, 5.59], [6.85, 9.027, 9.046], [3.385, 7.047, 11.663], [1.201, 5.122, 11.357], [4.888, 6.473, 11.299], [3.03, 7.819, 5.943], [0.044, 4.913, 8.321], [0.001, 0.294, 9.866], [9.495, 3.52, 14.396], [7.838, 10.121, 11.439], [7.128, 5.007, 11.018], [1.218, 7.908, 15.822], [4.617, 9.996, 6.111], [5.6, 1.878, 5.597], [1.66, 4.864, 8.377], [2.139, 3.711, 7.345], [2.542, 5.684, 12.212], [7.36, 7.582, 11.194], [7.672, 3.526, 10.661], [2.522, 8.846, 9.292], [7.954, 4.515, 5.855], [6.369, 6.37, 10.679], [3.749, 8.804, 8.292], [10.024, 2.492, 7.276], [2.183, 3.877, 5.724], [6.454, 2.744, 9.929], [4.959, 3.397, 7.67], [3.437, 8.17, 12.77], [9.714, 3.06, 12.846], [3.728, 3.622, 5.294], [8.817, 10.15, 5.991], [9.662, 0.844, 5.259], [1.021, 2.878, 5.129], [1.15, 9.013, 8.289], [8.204, 3.078, 12.131], [6.326, 6.455, 9.07], [2.187, 6.271, 7.782], [0.466, 3.947, 12.238], [3.358, 1.032, 10.859], [5.723, 0.973, 8.069], [9.292, 8.589, 9.779], [2.859, 10.142, 10.172], [6.803, 7.678, 8.142], [1.872, 5.429, 5.315], [10.202, 9.527, 8.773], [5.679, 7.827, 6.973], [4.294, 0.806, 12.148], [5.149, 3.364, 6.042], [10.038, 2.383, 5.648], [9.385, 9.998, 7.492], [8.171, 4.303, 7.47], [5.798, 0.552, 6.487], [3.967, 2.038, 9.744], [9.48, 3.697, 8.218], [8.848, 3.365, 5.108], [10.083, 1.514, 12.45], [4.233, 8.568, 6.778], [7.771, 8.976, 10.372], [8.986, 3.341, 9.713], [7.244, 10.468, 6.108], [8.555, 5.945, 5.338], [9.135, 7.288, 6.058], [1.89, 1.541, 11.41], [5.292, 2.319, 8.862], [8.223, 7.359, 7.416], [0.26, 7.228, 6.235], [1.817, 6.752, 6.271], [8.934, 8.699, 5.256], [0.502, 0.641, 11.404], [0.89, 1.281, 23.455], [4.794, 1.178, 16.346], [3.485, 3.032, 22.37], [10.244, 8.306, 19.812], [8.733, 6.532, 22.347], [4.372, 3.107, 20.047], [2.368, 4.78, 22.075], [3.7, 6.642, 20.254], [7.614, 4.782, 22.062], [1.989, 2.801, 17.27], [4.856, 3.036, 23.844], [7.298, 10.026, 23.88], [6.15, 1.28, 23.466], [8.866, 9.934, 20.268], [3.486, 6.533, 22.368], [10.331, 4.804, 19.703], [8.731, 10.031, 22.346], [2.042, 3.029, 23.891], [4.945, 10.148, 14.874], [0.9, 6.664, 19.791], [6.303, 7.705, 18.652], [6.15, 4.781, 23.464], [10.1, 3.031, 23.822], [0.894, 4.779, 23.457], [6.025, 10.057, 19.999], [8.952, 8.326, 18.255], [6.328, 1.958, 15.233], [4.895, 1.288, 21.885], [4.896, 8.282, 21.883], [7.299, 6.532, 23.878], [2.041, 6.532, 23.884], [3.484, 9.984, 20.265], [7.614, 8.281, 22.059], [10.142, 1.285, 21.865], [9.416, 3.028, 20.127], [1.602, 4.294, 18.75], [10.143, 8.285, 21.867], [0.4, 7.219, 14.573], [8.409, 0.897, 18.297], [6.152, 8.279, 23.462], [8.778, 8.929, 15.839], [7.298, 3.033, 23.88], [0.894, 8.282, 23.455], [8.873, 6.403, 20.08], [3.483, 10.035, 22.367], [4.854, 10.035, 23.839], [6.831, 4.722, 18.1], [2.04, 10.032, 23.888], [4.65, 8.384, 19.756], [9.521, 4.961, 17.857], [4.628, 1.115, 19.656], [8.169, 8.627, 14.005], [10.101, 6.533, 23.821], [4.854, 6.533, 23.843], [4.578, 10.173, 17.712], [7.934, 6.358, 18.152], [7.048, 9.419, 16.698], [5.085, 3.89, 18.342], [2.706, 1.1, 15.944], [2.548, 6.24, 18.605], [8.732, 3.032, 22.347], [9.965, 1.144, 19.529], [2.367, 1.284, 22.072], [10.143, 4.78, 21.869], [8.422, 6.782, 16.231], [2.37, 8.285, 22.074], [4.893, 4.786, 21.884], [4.082, 3.178, 16.624], [10.098, 10.037, 23.821], [7.614, 1.281, 22.069], [1.277, 6.698, 16.913], [7.411, 9.677, 18.675], [4.102, 5.5, 17.691], [0.311, 9.155, 16.363], [5.813, 1.923, 18.095], [1.583, 4.105, 15.756], [9.806, 7.964, 12.44], [2.922, 1.54, 18.58], [2.85, 10.153, 13.692], [4.962, 8.035, 16.213], [6.915, 0.243, 13.579], [3.252, 8.112, 18.219], [8.688, 0.422, 15.222], [3.593, 4.538, 14.614], [2.255, 10.093, 17.694], [0.12, 6.276, 11.235], [10.236, 5.346, 15.758], [0.757, 9.759, 12.229], [8.3, 2.241, 16.393], [0.316, 1.828, 17.783], [0.751, 9.953, 19.335], [4.649, 6.222, 14.927]]}, "structure_after_r2SCAN": {"cell_angstrom": [10.5, 10.5, 29.0], "elements": "O O O O O Si Si O O O O O O O Si O O Si O O O Si Si Si Si O O Si O O O Si O Si O O O O O O O Si O O O Si O Si O O Si Si O O Si O Si O O Si Si O O O Si O Si O O Si O Si Hf Hf Hf Hf Hf O O O O Hf O O Hf O Hf Hf Hf O O O O Hf O Hf O O O O O O O O O O O O O O O Hf Hf O Hf O Hf O O O Hf O Hf O O O O Hf O Hf O Hf Hf Hf O O O O O O O O O Hf O O O O La O La La La O O La Dy O Dy O La O O O", "tags": "11101111001111100001111010001011000001101101100001000001001011000110000121212121212221212211122211122221221121121221221211112211111121221221221111111111111111111111", "positions_angstrom": [[2.718, 8.299, 15.307], [2.567, 7.5, 10.258], [1.957, 4.499, 9.925], [6.349, 4.383, 5.59], [6.832, 9.046, 8.994], [3.392, 6.914, 11.577], [1.19, 4.992, 11.306], [4.862, 6.296, 11.175], [3.03, 7.819, 5.943], [0.044, 4.913, 8.321], [-0.008, 0.303, 9.814], [9.438, 3.287, 14.32], [7.815, 10.203, 11.291], [7.221, 5.021, 10.998], [1.283, 7.61, 15.508], [4.617, 9.996, 6.111], [5.6, 1.878, 5.597], [1.66, 4.864, 8.377], [2.139, 3.711, 7.345], [2.506, 5.6, 12.144], [7.28, 7.619, 11.143], [7.662, 3.506, 10.63], [2.516, 8.807, 9.286], [7.954, 4.515, 5.855], [6.373, 6.332, 10.638], [3.749, 8.804, 8.292], [10.024, 2.492, 7.276], [2.183, 3.877, 5.724], [6.401, 2.788, 9.915], [4.959, 3.397, 7.67], [3.545, 8.047, 12.649], [9.68, 2.918, 12.766], [3.728, 3.622, 5.294], [8.817, 10.15, 5.991], [9.662, 0.844, 5.259], [1.021, 2.878, 5.129], [1.15, 9.013, 8.289], [8.171, 2.988, 12.078], [6.343, 6.432, 9.033], [2.187, 6.271, 7.782], [0.431, 3.84, 12.208], [3.346, 1.014, 10.811], [5.723, 0.973, 8.069], [9.275, 8.574, 9.752], [2.858, 10.09, 10.185], [6.803, 7.678, 8.142], [1.872, 5.429, 5.315], [10.202, 9.527, 8.773], [5.679, 7.827, 6.973], [4.309, 0.818, 12.073], [5.149, 3.364, 6.042], [10.038, 2.383, 5.648], [9.385, 9.998, 7.492], [8.171, 4.303, 7.47], [5.798, 0.552, 6.487], [3.912, 2.02, 9.68], [9.48, 3.697, 8.218], [8.848, 3.365, 5.108], [10.045, 1.387, 12.379], [4.233, 8.568, 6.778], [7.744, 8.994, 10.317], [8.977, 3.297, 9.692], [7.244, 10.468, 6.108], [8.555, 5.945, 5.338], [9.135, 7.288, 6.058], [1.872, 1.487, 11.383], [5.264, 2.315, 8.852], [8.223, 7.359, 7.416], [0.26, 7.228, 6.235], [1.817, 6.752, 6.271], [8.934, 8.699, 5.256], [0.502, 0.564, 11.35], [0.907, 0.859, 23.086], [4.838, 0.861, 16.108], [3.502, 2.609, 22.001], [10.268, 7.9, 19.448], [8.75, 6.109, 21.977], [4.307, 2.718, 19.742], [2.386, 4.358, 21.705], [3.756, 6.195, 19.866], [7.63, 4.36, 21.693], [1.967, 2.407, 16.954], [4.873, 2.613, 23.474], [7.315, 9.604, 23.511], [6.167, 0.858, 23.097], [8.886, 9.498, 19.926], [3.503, 6.111, 21.998], [10.351, 4.406, 19.335], [8.748, 9.609, 21.976], [2.059, 2.607, 23.522], [5.015, 9.922, 14.62], [0.93, 6.269, 19.41], [6.341, 7.314, 18.298], [6.167, 4.359, 23.094], [10.117, 2.609, 23.452], [0.912, 4.357, 23.087], [6.03, 9.653, 19.702], [8.981, 7.96, 17.889], [6.353, 1.765, 15.074], [4.912, 0.865, 21.515], [4.912, 7.859, 21.514], [7.316, 6.109, 23.508], [2.058, 6.11, 23.514], [3.487, 9.56, 19.895], [7.632, 7.858, 21.69], [10.159, 0.862, 21.496], [9.413, 2.638, 19.764], [1.638, 3.915, 18.422], [10.16, 7.863, 21.498], [0.464, 6.958, 14.254], [8.393, 0.52, 18.049], [6.169, 7.857, 23.092], [8.853, 8.742, 15.618], [7.315, 2.61, 23.51], [0.911, 7.86, 23.085], [8.901, 6.005, 19.693], [3.5, 9.612, 21.997], [4.871, 9.612, 23.469], [6.851, 4.334, 17.708], [2.057, 9.61, 23.518], [4.687, 7.974, 19.406], [9.535, 4.549, 17.473], [4.622, 0.727, 19.338], [8.239, 8.475, 13.788], [10.118, 6.11, 23.452], [4.871, 6.111, 23.474], [4.642, 9.848, 17.452], [7.963, 5.986, 17.762], [7.064, 9.12, 16.407], [5.082, 3.562, 18.085], [2.732, 0.743, 15.677], [2.582, 5.863, 18.23], [8.748, 2.61, 21.978], [9.984, 0.738, 19.212], [2.384, 0.862, 21.702], [10.16, 4.358, 21.5], [8.476, 6.472, 15.894], [2.386, 7.863, 21.704], [4.91, 4.364, 21.514], [4.073, 2.797, 16.421], [10.115, 9.615, 23.451], [7.631, 0.859, 21.699], [1.337, 6.37, 16.566], [7.416, 9.285, 18.388], [4.107, 5.121, 17.23], [0.402, 8.851, 16.096], [5.845, 1.625, 17.86], [1.615, 3.749, 15.482], [9.835, 7.805, 12.253], [2.9, 1.138, 18.291], [2.873, 10.012, 13.516], [5.056, 7.752, 15.842], [7.02, 0.128, 13.472], [3.324, 7.723, 17.869], [8.764, 0.228, 15.137], [3.75, 4.283, 14.534], [2.314, 9.695, 17.424], [0.078, 6.088, 11.064], [10.293, 5.06, 15.428], [0.757, 9.654, 12.109], [8.274, 2.113, 16.361], [0.276, 1.49, 17.486], [0.759, 9.553, 18.998], [4.916, 5.952, 14.546]]}, "notes_on_the_results": {"known_limit": "Where our DFT code holds a lanthanide's 4f shell in the core, it uses pslibrary's PAW files with an added f projector. That projector was set by agreement with VASP, so a repeat in VASP isn't wholly independent. "}, "run_times": ["melt and quench of 2 cells with the learned potential PET-MAD, 64 runs (164 atoms): 2,838 to 6,521 s each on 4 vCPUs (AMD EPYC, Intel Xeon).", "r²SCAN relaxation in our DFT code, 127 runs (164 atoms): 148 to 838 s each on 16 vCPUs (AMD EPYC, Intel Xeon).", "HSE06 single point in our DFT code, 4 runs (164 atoms): 502 to 893 s each on 16 vCPUs (AMD EPYC, Intel Xeon)."]}